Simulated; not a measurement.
{"defect": "C in place of Si", "place": "1.5 Å into the amorphous Si₄O₅N₂ from interface 2, Si(001) under Si₄O₅N₂", "stack": "Si₄O₅N₂ on Si(001)", "series": ["an impurity on one Si site of amorphous Si₄O₅N₂ (at atom Si168) in a stack of Si₄O₅N₂ on Si(001), by its element"], "model": "The clean cell has 236 atoms and is 11.5 × 11.5 Å in the plane. It repeats 18 Å of Si and 11 Å of amorphous Si₄O₅N₂, with no vacuum. In the plane the Si has r²SCAN's lattice constant (a = 5.444 Å). The film is one small, fully bonded network of about 2.4 g/cm³, which stands in for the glass. The channel's atoms with one, two and three bonds to O or N number 4, 4 and 1 at interface 1, and 4, 5 and 3 at interface 2. The cell is one of 48 networks that were annealed by switching bonds under a model of springs, with six H atoms on chosen sorts of site. The learned potential PET-MAD relaxed the lowest, and r²SCAN chose among eight for a low energy, a clean gap, a small field in the channel and a usual density. The cell was aged until 47 anneals and pushes with PET-MAD proposed nothing that r²SCAN put 0.01 eV lower. r²SCAN then relaxed its atoms and its period. A real interface has many local structures, and this is only one.", "method": "Plane-wave PAW DFT in our DFT code, with waves that fade out about a cutoff of 510 eV and end at 561, the one k-point (¼, ¼, ¼) and 0.01 eV of Gaussian smearing. The meta-GGA r²SCAN and the screened hybrid HSE06 each relaxed all the atoms, at a fixed lattice. The learned potential PET-MAD, which knows no charge, relaxed 48 starts near this site and proposed 20 forms. Rough neutral single points, and then the relaxed states' orbitals, suggested which charges could be stable with the Fermi level between about -1.6 and 2.7 eV on HSE06's scale below. No charge past ±4 was tried, nor past ±2 in a cell that differs from the clean one only by an O atom or an added H. r²SCAN relaxed the likeliest forms, and some that were built by rule, with the charge 0 or −1. In each charge that it held, it also relaxed any new form among the lowest two that another learned potential found from those forms and 32 or more distortions. That search had two rounds, whose starts and forms are counted together, repeats included. The second had more and other distortions, and handed up to twice as many forms to r²SCAN. HSE06 relaxed the lowest of them and further starts, with the charge 0 or −1. Each charge's lowest state was then solved again, in every functional, with a free spin and a search for lower electronic states. A charge counts only if it stays at the defect. Its periodic images are removed by this study's own solution of Komsa and Pasquarello's model, with a Gaussian charge and a fitted dipole between layers of calculated permittivity, lined up at the far atoms. As a check, HSE06 relaxed each state again in a cell of twice the area, without that search. A layer's band edges are calculated apart, in the same functional on a k-mesh, and lined up by the potential at its inner atoms. They are the bulk material's, and lack a thin layer's confinement, though a monolayer's are those of the lone sheet. A crystal's have r²SCAN's shift from spin–orbit coupling, which nothing else has, and a glass's lie in the tails of its bands. No energy has vibrations or temperature.", "known_errors": "Against 10 measured levels of dangling bonds at Si and SiC under SiO₂, HSE06 was 0.58 eV off on average (28% of the gap). That failed our check, as it did no better between like cases than predicting no change. On Si its +1/0 levels were on average 0.31 eV too low (28%), and its 0/−1 levels 0.13 eV too high (12%). On SiC those of a C adatom over a second-layer C, which may not be the measured centre, were 2.01 eV too high (62%). Against 46 measured levels of main-group defects in bulk crystals, placed in the middle of such stacks' channels, HSE06 gave a value for 43, and was 0.13 eV off on average (7% of the gap). That missed our marks, but beat predicting no change between like cases. Against 24 measured levels of transition metals placed likewise, HSE06 was 0.18 eV off on average (13% of the gap). That passed our check. Against 9 measured levels in insulators, which are less surely assigned, HSE06 gave a value for 7, and was 0.54 eV off on average (8% of the insulator's calculated gap), mostly too low. That missed our marks, but beat predicting no change between like cases. Against 36 measured valence offsets at insulators, HSE06 was 0.73 eV off on average (36% of their size), mostly too low. That missed our marks, but beat predicting no change between like cases. HSE06's isotropic hyperfine couplings were a median of 22% from 9 measured ones. That missed our marks, but beat predicting no change between like cases. A 4×4 k-mesh moved r²SCAN's formation energies of seven defects by up to 0.03 eV (about 1%) in a stack on Si that is 12 Å wide, and a Si vacancy's by 0.18 eV (about 5%) in one of 11 Å. The search for forms had one round unless the method says two, and it can miss a lower one, above all in a glass. After one round, a harder search put some charge over 0.1 eV lower in r²SCAN in 18 of 70 random defects, by 0.55 eV on average (19% of those formation energies) and up to 1.3. After two, a third round did so in 8 of 50 others, by 0.47 eV on average (23% of those formation energies) and up to 1.0. A state with fewer than two unpaired electrons had our DFT code's light search for lower electronic states, and its standard one lowered none of 180 such states. In 139 defects, VASP's r²SCAN levels on the same structures differed by 0.02 eV on average (0.8% of the first layer's HSE06 gap).", "notes": ["None of the other charges that were tried gave HSE06 a deep level in that range. This cell can't show a shallow level.", "The defect may have further levels in its own layer's wider gap, since a charge whose orbital lies in the bands of Si can't be kept on it here."], "conventions": "Edges, levels and orbitals count from each functional's own valence edge of Si, where that layer comes nearest to the defect. A formation energy has the Fermi level there, and exchanges atoms with graphite and Si. A solid element has its r²SCAN structure, a dense k-mesh, and no spin unless it's Cr, Mn, Fe, Co or Ni. Atoms keep their numbers in the clean stack. The near atoms' places count from the defect's centre, with z across the layers. Each is at its periodic image nearest that, so a bond may cross the cell's edge. An IAO charge is an atom's charge in our DFT code's intrinsic atomic orbitals.", "the_site_in_the_clean_stack_in_HSE06": {"atoms": [{"atom": "Si168", "bonds_angstrom": ["O 1.595", "O 1.607", "O 1.609", "N 1.722"], "bond_angles_degrees": [102.7, 105.7, 108.7, 110.3, 113.8, 115.6], "iao_charge": 1.76}]}, "band_edges_eV": {"HSE06": {"Si": {"valence": 0.0, "conduction": 1.13}, "amorphous Si₄O₅N₂": {"valence": -2.26, "conduction": 3.74}}, "HISS": {"Si": {"valence": 0.0, "conduction": 1.41}, "amorphous Si₄O₅N₂": {"valence": -2.59, "conduction": 4.27}}, "TASK": {"Si": {"valence": 0.0, "conduction": 1.0}, "amorphous Si₄O₅N₂": {"valence": -2.18, "conduction": 4.44}}, "r²SCAN": {"Si": {"valence": 0.0, "conduction": 0.76}, "amorphous Si₄O₅N₂": {"valence": -1.86, "conduction": 3.18}}, "G₀W₀ from HSE06, in the bulk crystal, on HSE06's scale, with no like correction to the defect's levels": {"known_error": "G₀W₀'s edges aren't shown to be better than the hybrids'. It has no vertex terms or vibrations, its gap of Si is 1.41 eV, or 26% over the 1.12 measured at room temperature, and a start from r²SCAN made seven crystals' gaps 6 to 15% narrower.", "Si": {"valence": -0.55, "conduction": 0.86}}}, "lowest held charges as the Fermi level rises through the gap of Si": {"HSE06": ["0"], "HISS": ["0"], "TASK": ["0"], "r²SCAN": ["0"]}, "charge_states": [{"charge": "0", "formation_energy_eV": {"HSE06": 6.43, "HISS": 6.88, "r²SCAN": 6.66}, "in_HSE06": {"net_spin_moment_mu_B": 0, "atoms": [{"atom": "C237", "bonds_angstrom": {"O201": 1.372, "O225": 1.381, "O210": 1.412, "N133": 1.482}, "bond_angles_degrees": [105.7, 108.8, 109.2, 109.2, 111.2, 112.8], "iao_charge": 0.73}], "new_bonds_angstrom": {"N133–C237": 1.48, "O201–C237": 1.37, "O210–C237": 1.41, "O225–C237": 1.38}, "largest_move_of_a_host_atom_angstrom": {"within 5 Å": 0.28, "beyond": 0.14}, "included_correction_for_periodic_images_eV": 0.0, "near_atoms_angstrom": {"C237": [0.0, 0.0, 0.0], "O201": [-1.18, -0.03, 0.7], "O225": [0.98, -0.64, 0.73], "O210": [-0.1, -0.72, -1.21], "N133": [0.35, 1.41, -0.31], "Si172": [-0.74, 2.71, 0.06], "Si159": [1.68, 1.78, -1.39], "Si1": [1.95, -0.51, 2.07], "Si7": [-2.25, -0.35, 1.91], "Si152": [-0.63, -1.91, -2.2], "O228": [2.87, 0.76, -1.03], "N123": [-2.34, 2.45, -0.41], "O233": [-0.79, 3.05, 1.65], "O236": [-1.87, -2.71, -1.55], "N143": [1.2, 1.76, -3.05], "O235": [-1.54, 1.91, -2.89], "N142": [3.51, -0.64, 1.33]}}, "change of HSE06's formation energy in a cell of twice the area, eV": -0.05, "higher_forms_without_the_electronic_search": {"r²SCAN": [{"eV_higher": 0.2, "net_spin_moment_mu_B": 0, "new_bonds_angstrom": {"Si1–C237": 1.99, "Si13–O225": 1.67, "N133–C237": 1.32, "H144–O210": 0.98, "O201–C237": 1.33}, "broken_bonds_angstrom": {"Si1–Si13": 3.05, "N143–H144": 2.09}}, {"eV_higher": 0.27, "net_spin_moment_mu_B": 0, "new_bonds_angstrom": {"Si1–C237": 2.1, "Si13–O225": 1.67, "N133–C237": 1.49, "O201–C237": 1.41, "O210–C237": 1.46}, "broken_bonds_angstrom": {"Si1–Si13": 3.1}}, {"eV_higher": 0.51, "net_spin_moment_mu_B": 0, "new_bonds_angstrom": {"N133–C237": 1.35, "O201–C237": 1.29, "O225–C237": 1.3}}]}}], "charges_tried_and_not_held": {"HSE06": {"−1": "an electron lay in the stack's own empty states, wholly or in part"}, "r²SCAN": {"−1": "an electron lay in the stack's own empty states, wholly or in part"}}, "agreement_of_the_functionals": {"formation_energies_of_one_sign": "1 of 1"}, "run_times": ["r²SCAN relaxation in our DFT code, 8 runs (236 atoms): 60 to 391 s each on 16 vCPUs (AMD EPYC, AMD EPYC 9755, Intel Xeon).", "search of the defect's forms with the learned potential PET-MAD, 2 runs (236 atoms): 465 to 653 s each on 16 vCPUs (AMD EPYC).", "r²SCAN single point with a search for lower states in our DFT code, 2 runs (236 atoms): 93 to 165 s each on 16 vCPUs (AMD EPYC, Intel Xeon).", "r²SCAN rough single points on the proposed forms in our DFT code, 5 runs (236 atoms): 63 to 232 s each on 16 vCPUs (AMD EPYC, Intel Xeon, Intel Xeon 6975P-C).", "relaxations with a learned potential, and not DFT, 2 runs (236 atoms): 12 to 14 s each on one shared H100.", "HSE06 relaxation in our DFT code, 3 runs (236 atoms): 245 to 865 s each on 16 vCPUs (AMD EPYC, AMD EPYC 9755, Intel Xeon).", "HSE06 single point with a search for lower states in our DFT code (236 atoms): 29 s on one H200.", "HSE06 single point with a search for lower states in our DFT code (236 atoms): 391 s on 32 vCPUs (AMD EPYC).", "HISS single point with a search for lower states in our DFT code (236 atoms): 692 s on 32 vCPUs (AMD EPYC).", "HISS single point with a search for lower states in our DFT code (236 atoms): 48 s on one H200.", "TASK single point with a search for lower states in our DFT code, 2 runs (236 atoms): 90 to 145 s each on 16 vCPUs (AMD EPYC).", "HSE06 relaxation in our DFT code (472 atoms): 36 s on one H200.", "HSE06 relaxation in our DFT code (472 atoms): 788 s on 32 vCPUs (Intel Xeon)."]}